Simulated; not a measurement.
{"material": "amorphous B₃₂Ge₂₃Zr₂₃Si₂₂ oxide", "nominal_atomic_percent": {"B": 11.27, "Ge": 8.1, "O": 64.79, "Si": 7.75, "Zr": 8.1}, "how_its_cells_were_made": "The learned potential PET-MAD-S 1.6 cooled 6 melts of about 99 atoms (starting temperature 3400 to 4400 K) at 94 to 120 K/ps, with its pressure corrected to DFT's, to 45% of their starting temperature, and then to 300 K in a few ps. VASP, in r²SCAN+rVV10 without spin, then relaxed each glass's atoms and volume at 0 K. Springs kept the hot anions from pairing. So fast a quench leaves more disorder than a real glass has, and the composition may really crystallise or unmix.", "cell": "Number 5 of 6. One cell's values scatter about the glass's.", "atoms_in_the_cell": {"B": 12, "Ge": 8, "O": 66, "Si": 8, "Zr": 8}, "structure": {"method": "A learned potential's quench, last relaxed in r²SCAN+rVV10 by our DFT code.", "cubic_cell_side_angstrom": 11.115, "positions_angstrom": {"B": [[9.56, 10.65, 7.53], [3.09, 0.28, 5.72], [5.01, 4.27, 5.73], [11.05, 8.07, 9.32], [6.3, 2.99, 7.63], [10.0, 1.39, 1.89], [4.25, 5.88, 1.35], [10.83, 4.59, 6.08], [10.31, 10.84, 3.72], [6.68, 5.87, 1.63], [9.6, 3.5, 4.25], [8.32, 1.56, 7.65]], "Ge": [[7.3, 2.16, 10.06], [2.75, 5.08, 10.17], [2.87, 8.05, 8.79], [5.27, 9.58, 4.96], [8.44, 4.84, 10.86], [1.86, 7.37, 2.32], [3.09, 2.2, 9.7], [8.9, 6.28, 8.14]], "O": [[8.64, 2.53, 4.14], [5.96, 1.08, 4.29], [4.95, 3.55, 4.59], [2.14, 0.39, 1.8], [10.53, 2.41, 1.19], [6.98, 5.79, 0.21], [7.29, 2.21, 6.98], [10.45, 8.25, 10.47], [7.81, 7.36, 9.19], [6.09, 9.26, 9.13], [10.73, 10.79, 8.13], [2.02, 0.23, 6.53], [9.76, 5.33, 0.72], [0.59, 8.23, 6.22], [5.18, 9.02, 3.32], [9.02, 10.71, 4.15], [8.03, 6.89, 6.75], [5.99, 8.09, 0.88], [5.38, 6.73, 8.13], [10.02, 4.38, 3.28], [4.18, 5.67, 11.08], [4.57, 10.24, 0.88], [0.15, 9.94, 4.13], [4.57, 5.56, 5.74], [1.43, 4.54, 11.09], [6.74, 0.71, 10.88], [3.96, 8.12, 10.15], [3.72, 10.22, 5.35], [10.16, 3.57, 5.52], [10.26, 5.34, 7.09], [10.68, 0.77, 2.92], [3.23, 6.36, 2.09], [3.34, 9.69, 8.27], [8.72, 0.99, 1.58], [3.54, 1.5, 5.28], [6.19, 2.97, 8.98], [8.66, 10.04, 11.08], [1.99, 8.77, 1.3], [5.41, 5.6, 2.01], [6.71, 10.15, 5.81], [7.66, 6.11, 2.5], [3.31, 2.29, 0.31], [1.13, 8.64, 8.9], [9.67, 8.37, 1.78], [10.22, 7.42, 4.28], [10.51, 7.16, 8.46], [6.93, 10.32, 1.96], [0.05, 10.38, 0.67], [1.83, 3.02, 2.39], [5.38, 8.07, 5.99], [3.38, 3.84, 9.12], [1.56, 1.68, 9.11], [7.86, 3.24, 0.15], [0.54, 6.25, 2.09], [5.49, 3.77, 6.92], [2.35, 10.53, 10.47], [8.67, 4.83, 9.13], [4.14, 1.87, 2.69], [1.75, 7.9, 3.96], [8.77, 9.58, 7.55], [9.0, 0.7, 6.83], [1.0, 5.02, 5.83], [3.06, 7.28, 7.07], [8.57, 1.61, 8.97], [2.1, 6.34, 9.1], [4.25, 1.01, 9.14]], "Si": [[1.68, 10.31, 0.82], [4.64, 2.0, 4.2], [9.99, 9.27, 0.5], [0.34, 8.41, 4.63], [2.8, 1.88, 1.8], [4.6, 6.83, 6.73], [5.61, 9.39, 1.78], [7.77, 11.07, 0.83]], "Zr": [[0.94, 6.54, 7.12], [1.57, 10.94, 8.4], [5.96, 7.33, 10.11], [0.36, 4.09, 1.61], [4.5, 10.33, 9.99], [9.61, 6.55, 2.61], [7.81, 0.89, 4.93], [7.09, 8.56, 7.4]]}}, "density": {"method": "The volume that VASP's r²SCAN+rVV10 gave after the learned potential's quench.", "known_error": "It was 4% from the measured density (root mean square) in 45 oxide glasses and dense films.", "g_per_cm3": 3.29}, "thermal_conductivity": {"method": "Calculated by the harmonic theory of Allen and Feldman, in r²SCAN+rVV10 without spin, by our plane-wave PAW DFT code. That relaxed the cell's atoms again at its volume, to 0.003 eV/Å, and found its force constants by perturbation theory, at 500 eV and Γ. They were interpolated to 4×4×4 wavevectors, with the long-ranged forces of the Born charges. A mode's diffusivity sums its couplings to the others by the heat flux, and we gave that sum's delta function a Gaussian's standard deviation of 1.4 meV, which is four spacings of the lower half of the modes. The modes have Bose–Einstein statistics, and the structure is frozen at every temperature. Anharmonicity, the long free paths of sound waves, any electrons' heat and a film's interfaces are left out.", "known_error": "It usually reads low, and it failed its check on films. For about 55 bulk oxide glasses at room temperature, it gave a median 0.8 of the measured value, and 0.65 to 1.1 for eight in ten. About a quarter of those were measured as diffusivities, which we multiplied by our own heat capacities. For 19 oxide and nitride films the median was 0.8 too, but that range was 0.5 to 1.6, and it predicted the changes between one laboratory's films no better than assuming none. In–Zn and In–Ga–Zn oxides read 0.45 to 0.75, and no oxide of Hf or Zr could be checked. Other temperatures are nearly unchecked, and the cold values can be much lower still, as Si₃N₄'s was at 100 K.", "at_300_k_w_per_m_k": 0.596, "along_x_y_and_z_at_300_k_w_per_m_k": [0.612, 0.627, 0.548], "by_temperature_w_per_m_k": {"100 K": 0.34, "150 K": 0.445, "200 K": 0.513, "250 K": 0.561, "300 K": 0.596, "400 K": 0.643, "500 K": 0.673, "600 K": 0.694}}, "dielectric_response": {"method": "Perturbation theory in r²SCAN+rVV10 by our DFT code, on a shifted 2×2×2 mesh, with the ions' part from the harmonic modes at Γ. One soft mode can dominate that part in a cell.", "known_error": "These weren't themselves checked against measurements. In 356 oxide cells both constants were a median 2% above those of a method in VASP, whose static constant erred by about 25% against measured oxides. That one was 1.6 to 1.8 times too high for five of nine films with much La or Zr, and only 0.4 to 0.6 of the four highest measured constants, those of Nb₂O₅, SrTa₂O₆, LaLuO₃ and a bismuth borate.", "electronic_dielectric_constant": 2.81, "static_dielectric_constant": 6.62, "mean_born_charges_e": {"B": 2.45, "Ge": 3.39, "O": -1.82, "Si": 3.47, "Zr": 4.51}}, "run_times": ["r²SCAN+rVV10 relaxation, perturbation theory with a field and Allen–Feldman sums in our DFT code (102 atoms): 498 s on 16 vCPUs (AMD EPYC)."]}